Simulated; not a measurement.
{"material": "amorphous Si₀.₉Ge₀.₁O₂ on InGaAs₂", "family": "amorphous insulators on silicon, germanium and other cubic channels", "design": {"channel": "InGaAs2", "host": "Si", "guest": "Ge", "share": 0.1, "nitrogen": 0}, "what": "one periodic stack of amorphous Si₀.₉Ge₀.₁O₂ and InGaAs₂(001), with two interfaces", "formula": "Ga24In24As40Ge5O118Si48", "method": "A stack is periodic, with two abrupt interfaces on InGaAs₂(001), and has no native oxide, interlayer, hydrogen or fixed charge. Both of the channel's faces end in Ga and In. The insulator has just enough extra anions to take the electrons of the faces' cut bonds. The channel is an unstrained, ordered cell of eight atoms, and not a random alloy. The insulator was melted and quenched between the faces by the learned potential PET-MAD, with every mass set to 25 u, under restraints that keep the channel whole, its back bonds free of anions, the anions apart and the film unpolarised. Then r²SCAN relaxed it for up to about eight steps at one k-point, with the channel's inner planes held, and lined up the two sides by the potentials at their atoms. The insulator's edges are medians over 6 cells of the glass alone, which PET-MAD quenched and r²SCAN relaxed. They are from PBE0 with 1/ε∞ of exact exchange, in one snapshot of PET-MAD's zero-point and 300 K vibrations. The channel's edges are HSE06's at r²SCAN's lattice, with the valence edge raised as spin–orbit coupling raises r²SCAN's. The code is our DFT code, but for the channel's lattice and spin–orbit shift and the glass's ε∞, which are VASP's.", "check_against_measurements": {"summary": "This method failed its check, against internal photoemission from one group on 12 channels and photoemission from seven groups on silicon. Between channels, a change in the insulator's conduction edge over the channel's valence edge was 0.68 eV off (root mean square), where 0.5 was allowed and predicting no change gives 0.70. A change of insulator was 0.69 eV off for electrons, against 0.64, and 0.87 for holes, against 0.92. Without silica, both were about twice as far off as predicting no change. Against internal photoemission, the conduction edges of insulators other than silica lay 0.5 eV too low on silicon, on average, and 0.5 eV too high on germanium. Barriers for holes were 0.7 eV too high on average, and Al₂O₃'s and HfO₂'s on silicon 0.9 to 2.3 eV too high. Nine of the alloy channels weren't compared, SiGe among them. The channel's gap, which the barrier for electrons subtracts, is unchecked, as are the density, the permittivity and the bonds.", "properties": {}}, "caveats": ["The potential feels no long-range field, and it sets where the ions near the interface end up, and so the interface's dipole. Melting eight pairs again in r²SCAN moved their mean barriers by up to 0.7 eV, and the standard errors leave that out.", "A stack has a gap if r²SCAN gives it over 0.3 eV at its one k-point. The others are averaged in, and the mean is unsound if they are the majority.", "By our own rule, a cell is partly crystallised if its cations' strongest Bragg peak is over half a perfect crystal's. Glassy ones have 0.15 to 0.4 of it, and some lie between.", "The hybrid's gaps of these glasses can miss those of real films by about 2 eV either way. Silica's is 9.9 eV against a measured 8.9 (Afanas'ev and Stesmans, 2000)."], "this_stack": {"electron_barrier_ev": 4.372, "hole_barrier_ev": 4.351, "r2scan_gap_at_one_k_point_ev": 1.334}, "mean_of_all_stacks": {"electron_barrier_ev": 4.297, "hole_barrier_ev": 4.426, "percent_with_a_gap": 50.0}, "partly_crystallised": false, "strongest_bragg_peak_of_the_cations": 0.221, "mean_atom_of_the_channel_faces": {"bonds_to_insulator_anions": 1.938, "bonds_to_insulator_cations": 0.125, "bonds_along_the_face": 0.0, "share_with_under_four_bonds": 0.125}, "largest_force_left_ev_angstrom": 0.124, "quench_ps": 13.8, "structure_from_learned_potential": {"lattice_angstrom": [[11.782, 0.0, 0.0], [0.0, 11.782, 0.0], [0.0, 0.0, 34.466]], "sites_fractional": [["Ga", 0.0248, 0.0474, 0.4284], ["In", 0.2499, 0.2681, 0.4271], ["Ga", 0.0051, 0.5187, 0.4165], ["In", 0.2099, 0.7244, 0.4355], ["Ga", 0.5165, 0.0252, 0.4265], ["In", 0.7355, 0.2626, 0.4299], ["Ga", 0.4718, 0.4917, 0.4126], ["In", 0.7606, 0.7532, 0.4274], ["As", 0.117, 0.378, 0.3804], ["As", 0.3883, 0.1375, 0.3857], ["As", 0.1237, 0.8881, 0.3905], ["As", 0.3669, 0.6437, 0.3832], ["As", 0.6136, 0.3759, 0.3806], ["As", 0.8838, 0.1443, 0.387], ["As", 0.6191, 0.8797, 0.3879], ["As", 0.8857, 0.6435, 0.3784], ["Ga", 0.0016, 0.2527, 0.3408], ["In", 0.256, 0.0027, 0.3436], ["Ga", 0.0093, 0.7671, 0.3417], ["In", 0.2525, 0.5043, 0.3401], ["Ga", 0.5003, 0.2514, 0.3397], ["In", 0.7571, 0.0049, 0.3437], ["Ga", 0.4999, 0.7522, 0.3424], ["In", 0.7535, 0.5048, 0.3407], ["As", 0.1151, 0.125, 0.2991], ["As", 0.385, 0.375, 0.2991], ["As", 0.1151, 0.625, 0.2991], ["As", 0.385, 0.875, 0.2991], ["As", 0.6151, 0.125, 0.2991], ["As", 0.885, 0.375, 0.2991], ["As", 0.6151, 0.625, 0.2991], ["As", 0.885, 0.875, 0.2991], ["Ga", 0.0, 0.0, 0.2564], ["In", 0.25, 0.25, 0.2564], ["Ga", 0.0, 0.5, 0.2564], ["In", 0.25, 0.75, 0.2564], ["Ga", 0.5, 0.0, 0.2564], ["In", 0.75, 0.25, 0.2564], ["Ga", 0.5, 0.5, 0.2564], ["In", 0.75, 0.75, 0.2564], ["As", 0.1151, 0.375, 0.2136], ["As", 0.385, 0.125, 0.2136], ["As", 0.1151, 0.875, 0.2136], ["As", 0.385, 0.625, 0.2136], ["As", 0.6151, 0.375, 0.2136], ["As", 0.885, 0.125, 0.2136], ["As", 0.6151, 0.875, 0.2136], ["As", 0.885, 0.625, 0.2136], ["Ga", 0.0, 0.25, 0.1709], ["In", 0.25, 0.0, 0.1709], ["Ga", 0.0, 0.75, 0.1709], ["In", 0.25, 0.5, 0.1709], ["Ga", 0.5, 0.25, 0.1709], ["In", 0.75, 0.0, 0.1709], ["Ga", 0.5, 0.75, 0.1709], ["In", 0.75, 0.5, 0.1709], ["As", 0.1151, 0.125, 0.1282], ["As", 0.385, 0.375, 0.1282], ["As", 0.1151, 0.625, 0.1282], ["As", 0.385, 0.875, 0.1282], ["As", 0.6151, 0.125, 0.1282], ["As", 0.885, 0.375, 0.1282], ["As", 0.6151, 0.625, 0.1282], ["As", 0.885, 0.875, 0.1282], ["Ga", 0.0001, 0.0026, 0.0828], ["In", 0.2386, 0.2579, 0.0841], ["Ga", 0.0011, 0.495, 0.0887], ["In", 0.2481, 0.7511, 0.0861], ["Ga", 0.5035, 0.9963, 0.0881], ["In", 0.7573, 0.2445, 0.0829], ["Ga", 0.501, 0.4948, 0.0871], ["In", 0.7499, 0.7535, 0.0875], ["As", 0.1147, 0.3969, 0.0437], ["As", 0.3759, 0.11, 0.05], ["As", 0.1244, 0.8818, 0.0422], ["As", 0.3829, 0.6152, 0.0467], ["As", 0.6073, 0.3671, 0.0413], ["As", 0.8905, 0.1302, 0.0341], ["As", 0.6157, 0.8725, 0.0446], ["As", 0.8818, 0.6189, 0.0476], ["Ga", 0.0185, 0.276, 0.9952], ["In", 0.3011, 0.9639, 0.9996], ["Ga", 0.0148, 0.7359, 0.0106], ["In", 0.253, 0.5266, 0.9942], ["Ga", 0.4776, 0.2302, 0.0067], ["In", 0.7247, 0.0125, 0.9996], ["Ga", 0.4877, 0.7426, 0.0061], ["In", 0.7148, 0.5336, 0.0076], ["O", 0.1514, 0.2047, 0.9824], ["O", 0.5267, 0.5713, 0.5875], ["Si", 0.4629, 0.8949, 0.5792], ["O", 0.0662, 0.0229, 0.8067], ["Si", 0.3635, 0.8918, 0.7402], ["Si", 0.4366, 0.9824, 0.5048], ["O", 0.8864, 0.4428, 0.4388], ["Si", 0.6596, 0.0886, 0.5006], ["O", 0.1154, 0.6423, 0.7602], ["Si", 0.794, 0.6448, 0.5193], ["O", 0.2678, 0.738, 0.4897], ["O", 0.0949, 0.0602, 0.7331], ["Si", 0.43, 0.4574, 0.4849], ["O", 0.4379, 0.3836, 0.8988], ["O", 0.9138, 0.7864, 0.9754], ["Ge", 0.383, 0.1451, 0.7276], ["O", 0.2711, 0.8038, 0.7568], ["Si", 0.3153, 0.2587, 0.7989], ["O", 0.7867, 0.045, 0.5065], ["O", 0.1902, 0.4125, 0.9568], ["O", 0.8334, 0.3262, 0.8837], ["O", 0.7617, 0.6622, 0.9334], ["O", 0.0673, 0.2233, 0.5919], ["Si", 0.8454, 0.9031, 0.8677], ["O", 0.0646, 0.7267, 0.5592], ["O", 0.4593, 0.6839, 0.5245], ["O", 0.515, 0.5396, 0.4605], ["O", 0.7415, 0.8819, 0.9456], ["O", 0.709, 0.8838, 0.8697], ["Si", 0.1459, 0.9559, 0.9302], ["O", 0.1379, 0.5682, 0.6126], ["O", 0.57, 0.7704, 0.9147], ["Si", 0.7119, 0.272, 0.874], ["O", 0.1539, 0.822, 0.9384], ["Si", 0.8394, 0.7784, 0.9383], ["O", 0.1739, 0.3886, 0.6616], ["O", 0.3584, 0.2182, 0.8413], ["Si", 0.0622, 0.2256, 0.5005], ["O", 0.8112, 0.6125, 0.7217], ["O", 0.5633, 0.7994, 0.5765], ["O", 0.4205, 0.8533, 0.9812], ["O", 0.6345, 0.1951, 0.5286], ["Si", 0.3939, 0.5959, 0.6807], ["O", 0.7064, 0.0968, 0.6687], ["O", 0.9789, 0.8854, 0.7541], ["O", 0.9331, 0.3303, 0.9545], ["O", 0.6598, 0.9589, 0.725], ["Si", 0.6221, 0.6519, 0.9305], ["O", 0.8923, 0.013, 0.7002], ["Si", 0.1614, 0.6875, 0.5898], ["O", 0.2743, 0.6688, 0.5642], ["Si", 0.0331, 0.6678, 0.7975], ["O", 0.6528, 0.3935, 0.5707], ["O", 0.8734, 0.2319, 0.7008], ["O", 0.334, 0.529, 0.6449], ["O", 0.0421, 0.5668, 0.8286], ["O", 0.1084, 0.6447, 0.9821], ["O", 0.4485, 0.156, 0.9127], ["O", 0.9582, 0.9657, 0.4664], ["Si", 0.3255, 0.6563, 0.5205], ["O", 0.333, 0.0217, 0.751], ["O", 0.8824, 0.4025, 0.7481], ["Ge", 0.4105, 0.1378, 0.5676], ["O", 0.8493, 0.7124, 0.5556], ["O", 0.1025, 0.5959, 0.4448], ["O", 0.5759, 0.9827, 0.5091], ["O", 0.6305, 0.1184, 0.4539], ["Si", 0.1631, 0.2762, 0.688], ["O", 0.548, 0.3881, 0.6405], ["O", 0.3139, 0.6145, 0.7935], ["O", 0.5822, 0.0006, 0.9183], ["O", 0.1962, 0.198, 0.7871], ["O", 0.3672, 0.2908, 0.9768], ["O", 0.0866, 0.0054, 0.6165], ["Si", 0.0094, 0.9616, 0.7164], ["Si", 0.4382, 0.847, 0.6589], ["O", 0.4121, 0.96, 0.4596], ["O", 0.7655, 0.3228, 0.4838], ["O", 0.7232, 0.5429, 0.7781], ["Si", 0.6431, 0.8853, 0.9106], ["O", 0.9706, 0.2027, 0.7731], ["O", 0.303, 0.6169, 0.7156], ["O", 0.5546, 0.9223, 0.661], ["O", 0.6668, 0.2156, 0.9144], ["Si", 0.8405, 0.1194, 0.6764], ["Si", 0.332, 0.5089, 0.8224], ["O", 0.0074, 0.1974, 0.8982], ["O", 0.1651, 0.7887, 0.6224], ["O", 0.0985, 0.6382, 0.9047], ["O", 0.5062, 0.3732, 0.5107], ["Si", 0.6082, 0.4668, 0.6747], ["O", 0.9877, 0.3401, 0.4966], ["Si", 0.0397, 0.132, 0.6258], ["Si", 0.9994, 0.0639, 0.9032], ["Si", 0.8719, 0.4093, 0.4844], ["O", 0.4774, 0.2656, 0.575], ["O", 0.0739, 0.7907, 0.815], ["O", 0.2759, 0.1579, 0.5865], ["O", 0.3565, 0.8909, 0.6932], ["O", 0.5881, 0.6357, 0.9768], ["O", 0.2506, 0.5068, 0.8604], ["O", 0.6987, 0.7763, 0.7687], ["O", 0.8768, 0.0251, 0.8865], ["Ge", 0.1081, 0.5286, 0.8718], ["O", 0.6285, 0.3719, 0.859], ["O", 0.4881, 0.8557, 0.7574], ["O", 0.0353, 0.4127, 0.8888], ["Si", 0.5696, 0.1315, 0.9301], ["O", 0.6913, 0.4199, 0.7082], ["Si", 0.6214, 0.8892, 0.7628], ["O", 0.8999, 0.685, 0.7874], ["O", 0.6656, 0.6276, 0.5339], ["O", 0.0629, 0.8873, 0.6813], ["Si", 0.7811, 0.6663, 0.765], ["Si", 0.2508, 0.6671, 0.7558], ["O", 0.3038, 0.3949, 0.7979], ["O", 0.6978, 0.2001, 0.758], ["O", 0.5827, 0.1347, 0.9778], ["O", 0.416, 0.225, 0.7686], ["Si", 0.0857, 0.1244, 0.7755], ["O", 0.6828, 0.534, 0.6402], ["Si", 0.2221, 0.467, 0.627], ["Si", 0.5558, 0.6723, 0.5567], ["O", 0.3281, 0.5208, 0.5077], ["Si", 0.9489, 0.7981, 0.567], ["O", 0.9902, 0.1231, 0.5194], ["Si", 0.2384, 0.2851, 0.9584], ["Si", 0.0662, 0.8789, 0.6342], ["Si", 0.5288, 0.456, 0.8742], ["O", 0.1719, 0.2598, 0.5268], ["O", 0.3906, 0.8973, 0.5384], ["O", 0.8525, 0.5212, 0.5112], ["O", 0.6367, 0.98, 0.799], ["O", 0.9041, 0.1286, 0.6344], ["Ge", 0.3673, 0.2562, 0.8895], ["O", 0.2368, 0.381, 0.5898], ["O", 0.5036, 0.5279, 0.6971], ["O", 0.0758, 0.3138, 0.7219], ["Ge", 0.6801, 0.1216, 0.7965], ["O", 0.1088, 0.9931, 0.8855], ["O", 0.9502, 0.8335, 0.6129], ["O", 0.5856, 0.5484, 0.9036], ["Si", 0.5739, 0.3087, 0.5448], ["O", 0.3847, 0.8655, 0.6162], ["O", 0.4627, 0.5133, 0.838], ["O", 0.1063, 0.1744, 0.6637], ["O", 0.9408, 0.9131, 0.5412], ["O", 0.4972, 0.029, 0.5858], ["Si", 0.6042, 0.0247, 0.6883], ["O", 0.023, 0.0124, 0.9471], ["O", 0.2563, 0.0158, 0.9463], ["O", 0.7087, 0.1661, 0.8433], ["Si", 0.0051, 0.9013, 0.8002], ["Si", 0.1721, 0.6865, 0.9409], ["O", 0.1108, 0.1749, 0.4576], ["O", 0.8849, 0.9021, 0.8236], ["Si", 0.6043, 0.471, 0.6064], ["O", 0.2396, 0.2466, 0.9126], ["O", 0.2861, 0.2297, 0.7024], ["O", 0.5, 0.1106, 0.6992], ["O", 0.2969, 0.6382, 0.9476], ["Si", 0.7758, 0.4834, 0.7381], ["O", 0.8977, 0.8054, 0.8966], ["Si", 0.1896, 0.2601, 0.574], ["O", 0.7983, 0.7254, 0.4817], ["O", 0.4509, 0.7125, 0.6651], ["Si", 0.9191, 0.0088, 0.5089], ["Si", 0.9463, 0.2868, 0.7359], ["O", 0.3923, 0.1093, 0.5172], ["Si", 0.9527, 0.3202, 0.9079], ["O", 0.3729, 0.3876, 0.4468]]}, "structure_after_r2scan": {"lattice_angstrom": [[11.782, 0.0, 0.0], [0.0, 11.782, 0.0], [0.0, 0.0, 34.466]], "sites_fractional": [["Ga", 0.0284, 0.0399, 0.4278], ["In", 0.2528, 0.2634, 0.4271], ["Ga", 0.0066, 0.5152, 0.4174], ["In", 0.2139, 0.7183, 0.4354], ["Ga", 0.5176, 0.0195, 0.4261], ["In", 0.7382, 0.2554, 0.4298], ["Ga", 0.4764, 0.4878, 0.4127], ["In", 0.7633, 0.7492, 0.4283], ["As", 0.1175, 0.3737, 0.381], ["As", 0.3902, 0.1342, 0.3855], ["As", 0.1253, 0.8826, 0.3902], ["As", 0.3713, 0.64, 0.3835], ["As", 0.616, 0.371, 0.3809], ["As", 0.8867, 0.1398, 0.3871], ["As", 0.62, 0.8739, 0.3881], ["As", 0.8882, 0.6413, 0.3789], ["Ga", 0.0013, 0.2515, 0.3407], ["In", 0.2551, 0.0013, 0.3436], ["Ga", 0.0098, 0.7659, 0.3414], ["In", 0.2518, 0.5027, 0.3408], ["Ga", 0.4996, 0.2502, 0.3396], ["In", 0.7561, 0.0026, 0.3442], ["Ga", 0.4999, 0.7509, 0.342], ["In", 0.7534, 0.504, 0.3414], ["As", 0.1151, 0.125, 0.2991], ["As", 0.385, 0.375, 0.2991], ["As", 0.1151, 0.625, 0.2991], ["As", 0.385, 0.875, 0.2991], ["As", 0.6151, 0.125, 0.2991], ["As", 0.885, 0.375, 0.2991], ["As", 0.6151, 0.625, 0.2991], ["As", 0.885, 0.875, 0.2991], ["Ga", 0.0, 0.0, 0.2564], ["In", 0.25, 0.25, 0.2564], ["Ga", 0.0, 0.5, 0.2564], ["In", 0.25, 0.75, 0.2564], ["Ga", 0.5, 0.0, 0.2564], ["In", 0.75, 0.25, 0.2564], ["Ga", 0.5, 0.5, 0.2564], ["In", 0.75, 0.75, 0.2564], ["As", 0.1151, 0.375, 0.2136], ["As", 0.385, 0.125, 0.2136], ["As", 0.1151, 0.875, 0.2136], ["As", 0.385, 0.625, 0.2136], ["As", 0.6151, 0.375, 0.2136], ["As", 0.885, 0.125, 0.2136], ["As", 0.6151, 0.875, 0.2136], ["As", 0.885, 0.625, 0.2136], ["Ga", 0.0, 0.25, 0.1709], ["In", 0.25, 0.0, 0.1709], ["Ga", 0.0, 0.75, 0.1709], ["In", 0.25, 0.5, 0.1709], ["Ga", 0.5, 0.25, 0.1709], ["In", 0.75, 0.0, 0.1709], ["Ga", 0.5, 0.75, 0.1709], ["In", 0.75, 0.5, 0.1709], ["As", 0.1151, 0.125, 0.1282], ["As", 0.385, 0.375, 0.1282], ["As", 0.1151, 0.625, 0.1282], ["As", 0.385, 0.875, 0.1282], ["As", 0.6151, 0.125, 0.1282], ["As", 0.885, 0.375, 0.1282], ["As", 0.6151, 0.625, 0.1282], ["As", 0.885, 0.875, 0.1282], ["Ga", 0.9992, 0.0029, 0.0829], ["In", 0.2388, 0.2578, 0.0839], ["Ga", 1.0, 0.4959, 0.0881], ["In", 0.2473, 0.7519, 0.0856], ["Ga", 0.5036, 0.9961, 0.0876], ["In", 0.7557, 0.2456, 0.0824], ["Ga", 0.5006, 0.4954, 0.0867], ["In", 0.7506, 0.7528, 0.0868], ["As", 0.1145, 0.3964, 0.043], ["As", 0.3748, 0.1093, 0.0493], ["As", 0.1225, 0.8822, 0.0414], ["As", 0.3811, 0.6144, 0.046], ["As", 0.6041, 0.3661, 0.0404], ["As", 0.8901, 0.1301, 0.0338], ["As", 0.6136, 0.8702, 0.0436], ["As", 0.8811, 0.6178, 0.046], ["Ga", 0.0173, 0.2739, 0.9946], ["In", 0.2991, 0.9633, 0.9987], ["Ga", 0.0122, 0.7369, 0.0089], ["In", 0.2506, 0.5278, 0.9929], ["Ga", 0.4755, 0.2286, 0.0052], ["In", 0.7229, 0.0123, 0.9995], ["Ga", 0.4855, 0.7415, 0.0048], ["In", 0.7124, 0.5318, 0.0069], ["O", 0.1514, 0.2036, 0.9826], ["O", 0.5281, 0.5612, 0.587], ["Si", 0.4663, 0.8846, 0.5786], ["O", 0.0631, 0.0176, 0.8047], ["Si", 0.3639, 0.8858, 0.7387], ["Si", 0.441, 0.9731, 0.5042], ["O", 0.8894, 0.4365, 0.4394], ["Si", 0.6634, 0.0793, 0.4997], ["O", 0.1157, 0.6364, 0.7584], ["Si", 0.7991, 0.6324, 0.52], ["O", 0.2734, 0.7277, 0.4894], ["O", 0.0961, 0.0539, 0.7314], ["Si", 0.4357, 0.4478, 0.4848], ["O", 0.4358, 0.3816, 0.8985], ["O", 0.9111, 0.788, 0.9737], ["Ge", 0.383, 0.1385, 0.7264], ["O", 0.2721, 0.7977, 0.7555], ["Si", 0.3133, 0.2539, 0.7974], ["O", 0.7911, 0.0364, 0.5042], ["O", 0.1848, 0.4116, 0.9567], ["O", 0.8297, 0.3219, 0.8832], ["O", 0.76, 0.6602, 0.9324], ["O", 0.0713, 0.2166, 0.5901], ["Si", 0.8435, 0.9012, 0.8657], ["O", 0.0703, 0.7203, 0.5579], ["O", 0.4654, 0.6746, 0.5237], ["O", 0.5207, 0.5313, 0.461], ["O", 0.7376, 0.8797, 0.9437], ["O", 0.7067, 0.8858, 0.868], ["Si", 0.1464, 0.9573, 0.9288], ["O", 0.1406, 0.5612, 0.6111], ["O", 0.5687, 0.7659, 0.9122], ["Si", 0.71, 0.2661, 0.8724], ["O", 0.1519, 0.8234, 0.9376], ["Si", 0.8363, 0.7775, 0.9367], ["O", 0.1766, 0.3814, 0.6597], ["O", 0.3544, 0.2172, 0.8404], ["Si", 0.0665, 0.2143, 0.4997], ["O", 0.8064, 0.6037, 0.7192], ["O", 0.5671, 0.7894, 0.5763], ["O", 0.418, 0.8526, 0.98], ["O", 0.6397, 0.184, 0.5285], ["Si", 0.395, 0.5891, 0.6799], ["O", 0.7075, 0.0912, 0.6668], ["O", 0.977, 0.8804, 0.7518], ["O", 0.9319, 0.3247, 0.9533], ["O", 0.6628, 0.9526, 0.7232], ["Si", 0.6204, 0.6485, 0.9291], ["O", 0.8947, 0.0075, 0.6974], ["Si", 0.1664, 0.6805, 0.5886], ["O", 0.2806, 0.6613, 0.5638], ["Si", 0.0322, 0.6626, 0.7952], ["O", 0.6561, 0.3835, 0.5703], ["O", 0.8741, 0.2263, 0.6981], ["O", 0.3357, 0.524, 0.6436], ["O", 0.0416, 0.5643, 0.8273], ["O", 0.1068, 0.6458, 0.9805], ["O", 0.4441, 0.1544, 0.9117], ["O", 0.9615, 0.9543, 0.4649], ["Si", 0.3316, 0.6464, 0.5202], ["O", 0.3331, 0.0154, 0.7498], ["O", 0.8824, 0.3962, 0.7459], ["Ge", 0.4144, 0.1278, 0.5674], ["O", 0.8551, 0.6998, 0.5561], ["O", 0.1087, 0.5881, 0.4451], ["O", 0.5806, 0.9725, 0.5082], ["O", 0.6319, 0.1116, 0.4534], ["Si", 0.1641, 0.2692, 0.6859], ["O", 0.5472, 0.3777, 0.6396], ["O", 0.3125, 0.6097, 0.7927], ["O", 0.5738, 0.995, 0.9168], ["O", 0.1948, 0.1921, 0.7855], ["O", 0.3649, 0.293, 0.9763], ["O", 0.089, 0.9982, 0.6146], ["Si", 0.0108, 0.9558, 0.7142], ["Si", 0.4403, 0.8396, 0.6582], ["O", 0.4145, 0.9528, 0.4591], ["O", 0.7692, 0.3134, 0.484], ["O", 0.7234, 0.535, 0.7765], ["Si", 0.6396, 0.8825, 0.9086], ["O", 0.9699, 0.1967, 0.7705], ["O", 0.3038, 0.61, 0.7147], ["O", 0.5555, 0.9162, 0.66], ["O", 0.6644, 0.2062, 0.9121], ["Si", 0.842, 0.1136, 0.6737], ["Si", 0.3298, 0.5026, 0.8209], ["O", 0.0075, 0.1973, 0.8954], ["O", 0.1695, 0.7817, 0.6213], ["O", 0.101, 0.6392, 0.9026], ["O", 0.5109, 0.361, 0.5099], ["Si", 0.6067, 0.4563, 0.6739], ["O", 0.9913, 0.3282, 0.4962], ["Si", 0.0419, 0.125, 0.6237], ["Si", 0.0009, 0.0637, 0.9006], ["Si", 0.8761, 0.3992, 0.4846], ["O", 0.4825, 0.2549, 0.5747], ["O", 0.0715, 0.786, 0.8126], ["O", 0.2797, 0.1507, 0.5861], ["O", 0.3566, 0.8849, 0.6918], ["O", 0.5851, 0.6338, 0.9753], ["O", 0.248, 0.499, 0.859], ["O", 0.6987, 0.7688, 0.7666], ["O", 0.8792, 0.0232, 0.8836], ["Ge", 0.1068, 0.5269, 0.8706], ["O", 0.6245, 0.3651, 0.8581], ["O", 0.4892, 0.8501, 0.7553], ["O", 0.0292, 0.4148, 0.8881], ["Si", 0.5647, 0.1261, 0.9285], ["O", 0.6883, 0.4086, 0.7076], ["Si", 0.6225, 0.8828, 0.7607], ["O", 0.8995, 0.6771, 0.7844], ["O", 0.6709, 0.6165, 0.5348], ["O", 0.0664, 0.881, 0.6798], ["Si", 0.7799, 0.6582, 0.7626], ["Si", 0.251, 0.6614, 0.7545], ["O", 0.301, 0.3901, 0.7957], ["O", 0.7029, 0.1901, 0.755], ["O", 0.5791, 0.1319, 0.9762], ["O", 0.4146, 0.2186, 0.7676], ["Si", 0.0847, 0.1184, 0.7735], ["O", 0.6828, 0.5229, 0.6398], ["Si", 0.2252, 0.4603, 0.6253], ["Si", 0.5601, 0.6624, 0.5565], ["O", 0.3345, 0.5103, 0.5082], ["Si", 0.953, 0.7886, 0.5661], ["O", 0.996, 0.1104, 0.5183], ["Si", 0.2361, 0.2853, 0.958], ["Si", 0.0704, 0.8718, 0.6327], ["Si", 0.5269, 0.4515, 0.8732], ["O", 0.1772, 0.2497, 0.5254], ["O", 0.395, 0.8876, 0.5377], ["O", 0.8578, 0.5088, 0.5126], ["O", 0.6377, 0.9737, 0.797], ["O", 0.906, 0.1226, 0.6318], ["Ge", 0.3633, 0.2555, 0.8886], ["O", 0.2408, 0.374, 0.5882], ["O", 0.5027, 0.5179, 0.6963], ["O", 0.0764, 0.3076, 0.7196], ["Ge", 0.6833, 0.115, 0.7941], ["O", 0.1119, 0.9937, 0.8838], ["O", 0.9546, 0.8247, 0.6118], ["O", 0.5859, 0.5439, 0.9021], ["Si", 0.5786, 0.2977, 0.5443], ["O", 0.3874, 0.8538, 0.6153], ["O", 0.4604, 0.5068, 0.8368], ["O", 0.1074, 0.1669, 0.662], ["O", 0.9408, 0.902, 0.5398], ["O", 0.4995, 0.0186, 0.5859], ["Si", 0.606, 0.019, 0.6868], ["O", 0.0235, 0.015, 0.9449], ["O", 0.2568, 0.0166, 0.9452], ["O", 0.7097, 0.1629, 0.8407], ["Si", 0.0021, 0.8962, 0.7979], ["Si", 0.1716, 0.6878, 0.9395], ["O", 0.1136, 0.1661, 0.4566], ["O", 0.8823, 0.8966, 0.8214], ["Si", 0.6053, 0.4604, 0.6057], ["O", 0.2365, 0.2469, 0.9123], ["O", 0.2869, 0.2231, 0.701], ["O", 0.5016, 0.1039, 0.6988], ["O", 0.2961, 0.6391, 0.9466], ["Si", 0.7738, 0.4749, 0.7363], ["O", 0.894, 0.8034, 0.8948], ["Si", 0.1942, 0.2524, 0.5726], ["O", 0.8038, 0.7119, 0.482], ["O", 0.4549, 0.7057, 0.6658], ["Si", 0.9226, 0.9978, 0.5073], ["Si", 0.9465, 0.2808, 0.7333], ["O", 0.3975, 0.0999, 0.5171], ["Si", 0.9505, 0.3179, 0.9066], ["O", 0.3772, 0.3818, 0.4462]]}, "definitions": "The barrier for holes is the channel's valence edge less the insulator's, and that for electrons is the insulator's conduction edge less the channel's. By our own rule, the glass's valence edge passes over one filled level for every 20 anions, which in oxides usually puts it 0.2 to 0.7 eV under the highest, and with nitrogen can put it further. Its conduction edge passes over up to as many empty levels that are spread over fewer than ten atoms.", "run_times": ["r²SCAN and HSE06 on the channel's crystal in our DFT code (8 atoms): 279 s on 16 vCPUs (AMD EPYC).", "melt, quench and vibrations of the glass with PET-MAD, 6 runs (117 atoms): 914 to 1,904 s each on 4 vCPUs (AMD EPYC, Intel Xeon).", "r²SCAN relaxation of the glass in our DFT code, 6 runs (117 atoms): 102 to 720 s each on 16 vCPUs (AMD EPYC, Intel Xeon).", "levels of the glass in our DFT code, once with HSE06 and twice with dielectric-dependent PBE0, 6 runs (117 atoms): 226 to 558 s each on 16 vCPUs (AMD EPYC, Intel Xeon).", "melt and quench of the insulator on the channel with PET-MAD, 10 runs (259 atoms): 670 to 1,836 s each on 16 vCPUs (AMD EPYC, Intel Xeon).", "r²SCAN relaxation of the stack in our DFT code, 10 runs (259 atoms): 249 to 526 s each on 16 vCPUs (AMD EPYC, Intel Xeon)."]}